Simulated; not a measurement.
{"formula": "EuAuSb", "space_group": "P6_3/mmc", "property": "relaxed structure and ground state", "method": {"name": "AM05", "program": "VASP 6.6.1", "in_general": "The crystal is relaxed with density functional theory in VASP, a plane-wave PAW code, using AM05, a GGA functional, with spin. DFT starts from a learned potential's guess (PET-MAD or PET-OMat) where that lies near the starting structure, and from the starting structure too where the guess goes far. A few collinear magnetic orders are tried wherever a moment survives, and the relaxation keeps the starting symmetry unless such an order lowers it. All this is at 0 K, for perfectly ordered crystals, without zero-point energy, spin–orbit coupling, a Hubbard U or long-range dispersion forces. VASP gives the energies, forces and stresses, and our own optimiser moves the atoms and the cell, with the stress corrected for the finite cutoff."}, "notes": ["Eu's 4f electrons are in the valence. Functionals often place such levels poorly, and we haven't tested AM05 on them."], "structure": {"cell": {"a": 4.665, "c": 8.075}, "sites": [["Eu", "2a", 0, 0, 0], ["Au", "2c", "1/3", "2/3", 0.25], ["Sb", "2d", "1/3", "2/3", 0.75]], "relaxed_in": "AM05", "starting_structure": "a measured one from the Crystallography Open Database", "before_relaxation": {"space_group": "P6_3/mmc", "cell": {"a": 4.669, "c": 8.486}, "sites": [["Eu", "2a", 0, 0, 0], ["Au", "2c", "1/3", "2/3", 0.25], ["Sb", "2d", "1/3", "2/3", 0.75]]}}, "values": {"volume_Å3_per_atom": 25.36, "density_g_per_cm3": 10.27, "formation_energy_eV_per_atom": -0.864, "band_gap_eV": 0.0, "magnetic_order": "ferromagnetic", "net_spin_moment_μB_per_formula_unit": 6.99, "largest_atomic_spin_moment_μB": 6.8}, "measured": ["Measured at an unlisted temperature: a = 4.669 Å and c = 8.486 Å (Zeitschrift für Naturforschung B 36, 1193, 1981; COD 7209387). The relaxed volume is 5.0% smaller."], "notes_on_the_results": {"notes": ["Relaxed EuAuSb: space group P6_3/mmc, 6 atoms in the primitive cell, 25.36 Å³ per atom, 10.27 g/cm³", "Neighbours: Eu has 6 Au at 3.37 Å and 6 Sb at 3.37 Å. Au has 3 Sb at 2.69 Å and 6 Eu at 3.37 Å. Sb has 3 Au at 2.69 Å and 6 Eu at 3.37 Å.", "Formation energy: −0.864 eV per atom, from hcp Eu (space group P6_3/mmc, ferromagnetic in AM05; AM05 puts this form 16 meV per atom lower than bcc Eu), fcc Au (space group Fm-3m) and rhombohedral Sb (space group R-3m).", "Magnetism: ferromagnetic, with a net moment of 6.99 μB per formula unit (μ₀M = 1.070 T). The moments within atomic spheres, whose radii are about 0.4 of each atom's shortest bond and so grow with it, are Eu 6.80 μB.", "This is the lowest state found from six collinear starts. On the structure relaxed from parallel spins, rougher runs with fewer k-points give the states these energies in meV per Eu, by the share of Eu–Eu pairs that are opposed: parallel, 0; half at 4.03 Å and none at 4.67 Å, +11.5; none at 4.03 Å and 2/3 at 4.67 Å, +13.7; half at 4.03 Å and 2/3 at 4.67 Å, +17.2; all at 4.03 Å and none at 4.67 Å, +19.3. With the full k-points, and relaxed only where that promised a gain, the best other state of short period lies 14.9 meV per Eu higher. An order that turns over less often, as with two layers up and two down, or unevenly, as with one spin in four, lies closer to parallel spins, at +11.2 meV per Eu with the full k-points, but isn't counted as the best other state. The list leaves out further states, from +19.3 up.", "Band gap (AM05): none, so it is a metal. The density of states at the Fermi level, averaged over about 0.1 eV, is 0.32 per eV per atom. Its spin polarisation is 88%, in favour of the majority spin."]}, "run_times": {"this_calculation": ["VASP, AM05 single point, 12 runs (spin-polarised): from 69 s (6 atoms, 196 k-points, light settings) to 27 min (12 atoms, 300 k-points) on 16 vCPUs, summing to 86 min.", "The learned potential PET-OMat, finite-difference Hessian to precondition DFT's relaxation, 2 runs (6 atoms): 10 s each on 4 vCPUs (AMD EPYC).", "VASP, AM05 relaxation, 2 runs (6 atoms, spin-polarised): 7.6 min (196 k-points, 4 steps) and 11 min (600 k-points, 3 steps) on 16 vCPUs (AMD EPYC).", "VASP, AM05 single point with band energies (6 atoms, 600 k-points, bands at 88 k-points, spin-polarised): 26 min on 16 vCPUs (AMD EPYC).", "Together these used 35 vCPU-hours."]}}